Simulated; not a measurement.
{"formula": "Ag3IrF7", "space_group": "Cm", "property": "orbital make-up of the electronic states", "method": {"name": "r²SCAN, with Löwdin's projections of the states", "program": "our DFT code", "known_error": "In our tests on 61 crystals, our DFT code and VASP agreed within 0.05 eV on a centre and 1 point on a share nine times in ten, but another choice of orbitals often changes a share by 10 to 60% of itself, and typically moves a centre by 0.1 eV, or by 0.3 for an early metal's d and 0.7 for a metal's p."}, "notes": ["Our DFT code projects the states on free atoms' orbitals, made orthogonal by Löwdin's method, and our own script averages over energy, so counts and shares are approximate.", "A shell's centre is the mean energy of the middle 80% of its filled states, over all its element's atoms, and its marks are the means around their 10% and 90% points. Its count includes its share of the bonds, so a formally empty shell has one too.", "What a shell has below the lowest energy that is counted, as in the 2s bands of N, O and F, is left out, so its count can be short.", "Energies are from the valence-band top, and states are counted down to −12 eV. A shell may have gaps between its marks, so its centre is a mean and needn't be a level. Weight in a distant band can pull a mark far out, and the centre too.", "The shares of the highest filled and the lowest empty state are means over any states that are degenerate with them. Those within 0.3 eV can differ, since a flatter band nearby can outweigh that state.", "The rest of the states lies in shells that aren't named, such as most elements' outer s, or in no orbital, as between the atoms. Most metals' empty p shells aren't projected on, so their neighbours' counts and shares take in part of that weight.", "These states are calculated without spin–orbit coupling, which would split Ir 5d, and could mix or swap the make-up of the band edges.", "The remaining notes are on the crystal's structure and ground state.", "The ground state's two gaps alone don't show whether spin–orbit coupling has inverted the bands.", "The magnetic orders were compared without spin–orbit coupling, which is strong on Ir, and can change which is lowest.", "r²SCAN can choose the wrong magnetic order, or give one to a crystal that really has none."], "caution": "The crystal's structure or ground state is in some doubt; see the notes after the results.", "structure": {"cell": {"a": 8.263, "b": 7.497, "c": 5.935, "beta": 119.94}, "sites": [["Ag", "2a", 0, 0, 0], ["Ag", "4b", 0.0219, 0.2313, 0.4138], ["Ir", "2a", 0.5185, 0, 0.9295], ["F", "2a", 0.0332, 0, 0.6497], ["F", "2a", 0.3961, 0, 0.1457], ["F", "2a", 0.6548, 0, 0.7325], ["F", "4b", 0.1757, 0.3124, 0.1609], ["F", "4b", 0.3649, 0.1863, 0.7011]], "relaxed_in": "r²SCAN", "starting_structure": "a calculated one from the Alexandria database"}, "values": {"filled_shells": {"Ag 4d": {"electrons_per_atom": 9.9, "centre_eV": -1.68, "lower_mark_eV": -3.4, "upper_mark_eV": -0.8}, "Ir 5d": {"electrons_per_atom": 6.5, "centre_eV": -3.32, "lower_mark_eV": -7.4, "upper_mark_eV": -0.2}, "F 2p": {"electrons_per_atom": 5.6, "centre_eV": -4.82, "lower_mark_eV": -6.9, "upper_mark_eV": -2.1}}, "shares_within_0.3_eV_of_the_valence_band_top_percent": {"Ir 5d": 38, "F 2p": 30, "Ag 4d": 29, "the rest": 2}, "shares_within_0.3_eV_of_the_conduction_band_bottom_percent": {"Ir 5d": 65, "F 2p": 27, "Ag 4d": 6, "the rest": 2}, "shares_of_the_highest_filled_state_percent": {"Ir 5d": 43, "F 2p": 33, "Ag 4d": 23, "the rest": 2}, "shares_of_the_lowest_empty_state_percent": {"Ir 5d": 67, "F 2p": 23, "Ag 4d": 4, "the rest": 5}, "other_spins_edge_below_the_valence_band_top_eV": 0.16, "other_spins_edge_above_the_conduction_band_bottom_eV": 0.92, "top_and_bottom_have_opposite_spins": false}, "ground_state": {"method": "r²SCAN", "program": "our DFT code", "energy_above_hull_meV_per_atom": 17, "magnetic_order": "ferromagnetic", "kind_of_order_is_decided_in_this_method": false}, "notes_on_the_results": {"notes": ["The remaining notes are on the crystal's structure and ground state.", "The magnetic order is undecided, since the lowest states are too close to rank with confidence.", "The gap depends on the order: in r²SCAN and on the same k-points, another state, with opposed spins and no net moment, has a gap that is 0.10 eV wider.", "Without a U, the gap in r²SCAN of a compound with moments on an open d shell can be several times too narrow.", "Spin–orbit coupling takes the ground state's largest spin moment from 0.47 to 0.31 μB."]}, "run_times": {"this_property": ["Our DFT code, r²SCAN single point with density of states (11 atoms, 6×6×6 k-mesh, 11×11×11 k-mesh for the density of states, spin-polarised): 90 s on 16 vCPUs (AMD EPYC)."]}}